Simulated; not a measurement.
{"material": "amorphous Al₀.₇Nb₀.₃O₁.₈ on 4H-SiC", "family": "amorphous insulators on GaN and silicon carbide", "design": {"channel": "4H-SiC", "host": "Al", "guest": "Nb", "share": 0.3, "nitrogen": 0}, "what": "one periodic stack of amorphous Al₀.₇Nb₀.₃O₁.₈ and 4H-SiC(0001), with two interfaces", "formula": "Al28Nb12C120H24O84Si120", "method": "Quenched from the melt with the learned potential PET-MAD, and partly relaxed in r²SCAN with the channel's inner planes held. The barriers use this stack's line-up, HSE06 edges for the channel, and dielectric-dependent PBE0 edges for the vibrating glass. The channel is two mirrored halves, whose backs are capped with hydrogen and face each other across a gap.", "check_against_measurements": {"summary": "Barriers for holes were compared with 18 photoemission values from three groups, mostly of simple oxides on GaN. A change of insulator within one group's values was 0.63 eV off, against 1.03 eV for predicting no change, but among the metal oxides alone it was hardly better than predicting no change. Barriers for electrons failed the same check (1.6 eV off, no better than no change), and oxynitrides, the interface's own dipole and the other properties are unchecked.", "properties": {"barrier for holes": {"bar": "missed, with an error in a change of 0.63 eV, where 0.5 was allowed and predicting no change gives 1.03", "least_change_taken_as_resolved": "0.65 eV"}}, "failed": {"barrier for electrons": "an error in a change of 1.63 eV, against a bar of 0.50 and 1.60 for predicting no change"}}, "known_limit": "Against 12 measured cases on GaN and SiC, ten of this method's conduction edges were within about 0.8 eV, as often high as low. MgO's was about 3 eV too low, and that of an oxide of Al and Ti 1.5 eV too high. So a change in the barrier for electrons between insulators was no better than predicting none.", "caveats": ["By our own rule, a cell is partly crystallised if its cations' strongest Bragg peak is over half a perfect crystal's. Glassy ones have 0.15 to 0.4 of it, and some lie between.", "The hybrid's gaps of these glasses can miss those of real films by about 2 eV either way. Silica's is 9.9 eV against a measured 8.9 (Afanas'ev and Stesmans, 2000), and MgO's barriers on GaN are 2.3 eV for holes and 0.1 for electrons, against a measured 1.2 and 2.8 (Supardan and colleagues, 2019)."], "against_photoemission": "This very pair wasn't compared. In the check's Al₂O₃ on 4H-SiC, the insulator's conduction edge over the channel's valence edge is 0.82 eV below one group's measured value, and the barrier for holes is 0.71 eV above one group's measured value. This design may miss by another amount.", "quench_ps": 13.8, "partly_crystallised": false, "strongest_bragg_peak_of_the_cations": 0.257, "barriers_ev": {"electrons": 0.974, "holes": 1.876}, "r2scan_gap_at_one_k_point_ev": 1.999, "largest_force_left_ev_angstrom": 0.159, "structure_from_learned_potential": {"lattice_angstrom": [[9.228, 5.328, 0.0], [-9.228, 5.328, 0.0], [0.0, 0.0, 46.817]], "sites_fractional": [["Si", 0.9978, 0.4985, 0.5851], ["Si", 0.1681, 0.8403, 0.5854], ["Si", 0.9963, 0.0004, 0.5855], ["Si", 0.1665, 0.3393, 0.5857], ["Si", 0.3328, 0.6672, 0.5841], ["Si", 0.336, 0.1698, 0.5849], ["Si", 0.4964, 0.5021, 0.5836], ["Si", 0.669, 0.8393, 0.5857], ["Si", 0.4959, 0.9973, 0.5871], ["Si", 0.6656, 0.3403, 0.5848], ["Si", 0.8391, 0.6722, 0.5854], ["Si", 0.8357, 0.1698, 0.5857], ["C", 0.165, 0.6697, 0.573], ["C", 0.3349, 0.0024, 0.5718], ["C", 0.1661, 0.1691, 0.5735], ["C", 0.3314, 0.5017, 0.5705], ["C", 0.5006, 0.8356, 0.5722], ["C", 0.499, 0.3366, 0.5708], ["C", 0.6685, 0.67, 0.5731], ["C", 0.8336, 0.0036, 0.5715], ["C", 0.6651, 0.1681, 0.5742], ["C", 0.8344, 0.5035, 0.5719], ["C", 0.0021, 0.8381, 0.5714], ["C", 0.9993, 0.3343, 0.5713], ["Si", 0.1661, 0.6672, 0.5319], ["Si", 0.3337, 0.0002, 0.5316], ["Si", 0.1663, 0.167, 0.5322], ["Si", 0.3326, 0.4999, 0.531], ["Si", 0.5003, 0.8341, 0.5317], ["Si", 0.4996, 0.3337, 0.5311], ["Si", 0.6672, 0.6675, 0.5319], ["Si", 0.8335, 0.0008, 0.5315], ["Si", 0.6661, 0.1665, 0.5324], ["Si", 0.8336, 0.5007, 0.5316], ["Si", 0.0005, 0.8343, 0.5314], ["Si", 0.9998, 0.3332, 0.5314], ["C", 0.1667, 0.5, 0.5182], ["C", 0.3333, 0.8333, 0.5182], ["C", 0.1667, 1.0, 0.5182], ["C", 0.3333, 0.3333, 0.5182], ["C", 0.5, 0.6667, 0.5182], ["C", 0.5, 0.1667, 0.5182], ["C", 0.6667, 0.5, 0.5182], ["C", 0.8333, 0.8333, 0.5182], ["C", 0.6667, 1.0, 0.5182], ["C", 0.8333, 0.3333, 0.5182], ["C", 0.0, 0.6667, 0.5182], ["C", 0.0, 0.1667, 0.5182], ["Si", 0.1667, 0.5, 0.4778], ["Si", 0.3333, 0.8333, 0.4778], ["Si", 0.1667, 1.0, 0.4778], ["Si", 0.3333, 0.3333, 0.4778], ["Si", 0.5, 0.6667, 0.4778], ["Si", 0.5, 0.1667, 0.4778], ["Si", 0.6667, 0.5, 0.4778], ["Si", 0.8333, 0.8333, 0.4778], ["Si", 0.6667, 1.0, 0.4778], ["Si", 0.8333, 0.3333, 0.4778], ["Si", 0.0, 0.6667, 0.4778], ["Si", 0.0, 0.1667, 0.4778], ["C", 0.1667, 0.6667, 0.4643], ["C", 0.3333, 0.0, 0.4643], ["C", 0.1667, 0.1667, 0.4643], ["C", 0.3333, 0.5, 0.4643], ["C", 0.5, 0.8333, 0.4643], ["C", 0.5, 0.3333, 0.4643], ["C", 0.6667, 0.6667, 0.4643], ["C", 0.8333, 0.0, 0.4643], ["C", 0.6667, 0.1667, 0.4643], ["C", 0.8333, 0.5, 0.4643], ["C", 0.0, 0.8333, 0.4643], ["C", 0.0, 0.3333, 0.4643], ["Si", 0.1667, 0.6667, 0.424], ["Si", 0.3333, 0.0, 0.424], ["Si", 0.1667, 0.1667, 0.424], ["Si", 0.3333, 0.5, 0.424], ["Si", 0.5, 0.8333, 0.424], ["Si", 0.5, 0.3333, 0.424], ["Si", 0.6667, 0.6667, 0.424], ["Si", 0.8333, 0.0, 0.424], ["Si", 0.6667, 0.1667, 0.424], ["Si", 0.8333, 0.5, 0.424], ["Si", 0.0, 0.8333, 0.424], ["Si", 0.0, 0.3333, 0.424], ["C", 1.0, 0.5, 0.4107], ["C", 0.1667, 0.8333, 0.4107], ["C", 0.0, 0.0, 0.4107], ["C", 0.1667, 0.3333, 0.4107], ["C", 0.3333, 0.6667, 0.4107], ["C", 0.3333, 0.1667, 0.4107], ["C", 0.5, 0.5, 0.4107], ["C", 0.6667, 0.8333, 0.4107], ["C", 0.5, 1.0, 0.4107], ["C", 0.6667, 0.3333, 0.4107], ["C", 0.8333, 0.6667, 0.4107], ["C", 0.8333, 0.1667, 0.4107], ["Si", 1.0, 0.5, 0.3702], ["Si", 0.1667, 0.8333, 0.3702], ["Si", 0.0, 0.0, 0.3702], ["Si", 0.1667, 0.3333, 0.3702], ["Si", 0.3333, 0.6667, 0.3702], ["Si", 0.3333, 0.1667, 0.3702], ["Si", 0.5, 0.5, 0.3702], ["Si", 0.6667, 0.8333, 0.3702], ["Si", 0.5, 1.0, 0.3702], ["Si", 0.6667, 0.3333, 0.3702], ["Si", 0.8333, 0.6667, 0.3702], ["Si", 0.8333, 0.1667, 0.3702], ["C", 0.1667, 0.6667, 0.3568], ["C", 0.3333, 0.0, 0.3568], ["C", 0.1667, 0.1667, 0.3568], ["C", 0.3333, 0.5, 0.3568], ["C", 0.5, 0.8333, 0.3568], ["C", 0.5, 0.3333, 0.3568], ["C", 0.6667, 0.6667, 0.3568], ["C", 0.8333, 0.0, 0.3568], ["C", 0.6667, 0.1667, 0.3568], ["C", 0.8333, 0.5, 0.3568], ["C", 0.0, 0.8333, 0.3568], ["C", 0.0, 0.3333, 0.3568], ["H", 0.1667, 0.6667, 0.3339], ["H", 0.3333, 0.0, 0.3339], ["H", 0.1667, 0.1667, 0.3339], ["H", 0.3333, 0.5, 0.3339], ["H", 0.5, 0.8333, 0.3339], ["H", 0.5, 0.3333, 0.3339], ["H", 0.6667, 0.6667, 0.3339], ["H", 0.8333, 0.0, 0.3339], ["H", 0.6667, 0.1667, 0.3339], ["H", 0.8333, 0.5, 0.3339], ["H", 0.0, 0.8333, 0.3339], ["H", 0.0, 0.3333, 0.3339], ["Si", 0.005, 0.5045, 0.0004], ["Si", 0.1631, 0.8316, 0.9979], ["Si", 0.006, 0.0075, 1.0], ["Si", 0.1661, 0.3357, 0.0012], ["Si", 0.3374, 0.6735, 0.001], ["Si", 0.3332, 0.175, 0.9982], ["Si", 0.5036, 0.5055, 0.9982], ["Si", 0.6655, 0.8353, 0.0002], ["Si", 0.5055, 0.0059, 1.0], ["Si", 0.667, 0.3361, 0.0008], ["Si", 0.8308, 0.6736, 0.9998], ["Si", 0.8354, 0.1741, 0.9999], ["C", 0.1687, 0.6717, 0.0135], ["C", 0.3324, 0.0023, 0.0104], ["C", 0.1678, 0.1707, 0.0143], ["C", 0.3353, 0.5036, 0.0125], ["C", 0.5025, 0.8388, 0.0141], ["C", 0.5007, 0.3377, 0.0128], ["C", 0.6666, 0.6702, 0.0139], ["C", 0.8355, 0.0042, 0.0119], ["C", 0.6686, 0.1705, 0.0142], ["C", 0.8361, 0.5065, 0.0121], ["C", 0.0013, 0.8373, 0.0126], ["C", 0.0009, 0.3375, 0.0143], ["Si", 0.167, 0.6679, 0.0539], ["Si", 0.3328, 0.0002, 0.0527], ["Si", 0.1669, 0.1672, 0.0541], ["Si", 0.334, 0.5005, 0.0535], ["Si", 0.5005, 0.8343, 0.0541], ["Si", 0.4997, 0.3341, 0.0533], ["Si", 0.6665, 0.6669, 0.0539], ["Si", 0.8338, 0.0008, 0.0533], ["Si", 0.6669, 0.1671, 0.0541], ["Si", 0.8337, 0.5013, 0.0534], ["Si", 0.0005, 0.834, 0.0535], ["Si", 0.9999, 0.3339, 0.0542], ["C", 0.1667, 0.5, 0.0671], ["C", 0.3333, 0.8333, 0.0671], ["C", 0.1667, 1.0, 0.0671], ["C", 0.3333, 0.3333, 0.0671], ["C", 0.5, 0.6667, 0.0671], ["C", 0.5, 0.1667, 0.0671], ["C", 0.6667, 0.5, 0.0671], ["C", 0.8333, 0.8333, 0.0671], ["C", 0.6667, 1.0, 0.0671], ["C", 0.8333, 0.3333, 0.0671], ["C", 0.0, 0.6667, 0.0671], ["C", 0.0, 0.1667, 0.0671], ["Si", 0.1667, 0.5, 0.1076], ["Si", 0.3333, 0.8333, 0.1076], ["Si", 0.1667, 1.0, 0.1076], ["Si", 0.3333, 0.3333, 0.1076], ["Si", 0.5, 0.6667, 0.1076], ["Si", 0.5, 0.1667, 0.1076], ["Si", 0.6667, 0.5, 0.1076], ["Si", 0.8333, 0.8333, 0.1076], ["Si", 0.6667, 1.0, 0.1076], ["Si", 0.8333, 0.3333, 0.1076], ["Si", 0.0, 0.6667, 0.1076], ["Si", 0.0, 0.1667, 0.1076], ["C", 0.1667, 0.6667, 0.121], ["C", 0.3333, 0.0, 0.121], ["C", 0.1667, 0.1667, 0.121], ["C", 0.3333, 0.5, 0.121], ["C", 0.5, 0.8333, 0.121], ["C", 0.5, 0.3333, 0.121], ["C", 0.6667, 0.6667, 0.121], ["C", 0.8333, 0.0, 0.121], ["C", 0.6667, 0.1667, 0.121], ["C", 0.8333, 0.5, 0.121], ["C", 0.0, 0.8333, 0.121], ["C", 0.0, 0.3333, 0.121], ["Si", 0.1667, 0.6667, 0.1614], ["Si", 0.3333, 0.0, 0.1614], ["Si", 0.1667, 0.1667, 0.1614], ["Si", 0.3333, 0.5, 0.1614], ["Si", 0.5, 0.8333, 0.1614], ["Si", 0.5, 0.3333, 0.1614], ["Si", 0.6667, 0.6667, 0.1614], ["Si", 0.8333, 0.0, 0.1614], ["Si", 0.6667, 0.1667, 0.1614], ["Si", 0.8333, 0.5, 0.1614], ["Si", 0.0, 0.8333, 0.1614], ["Si", 0.0, 0.3333, 0.1614], ["C", 1.0, 0.5, 0.1747], ["C", 0.1667, 0.8333, 0.1747], ["C", 0.0, 0.0, 0.1747], ["C", 0.1667, 0.3333, 0.1747], ["C", 0.3333, 0.6667, 0.1747], ["C", 0.3333, 0.1667, 0.1747], ["C", 0.5, 0.5, 0.1747], ["C", 0.6667, 0.8333, 0.1747], ["C", 0.5, 1.0, 0.1747], ["C", 0.6667, 0.3333, 0.1747], ["C", 0.8333, 0.6667, 0.1747], ["C", 0.8333, 0.1667, 0.1747], ["Si", 1.0, 0.5, 0.2151], ["Si", 0.1667, 0.8333, 0.2151], ["Si", 0.0, 0.0, 0.2151], ["Si", 0.1667, 0.3333, 0.2151], ["Si", 0.3333, 0.6667, 0.2151], ["Si", 0.3333, 0.1667, 0.2151], ["Si", 0.5, 0.5, 0.2151], ["Si", 0.6667, 0.8333, 0.2151], ["Si", 0.5, 1.0, 0.2151], ["Si", 0.6667, 0.3333, 0.2151], ["Si", 0.8333, 0.6667, 0.2151], ["Si", 0.8333, 0.1667, 0.2151], ["C", 0.1667, 0.6667, 0.2286], ["C", 0.3333, 0.0, 0.2286], ["C", 0.1667, 0.1667, 0.2286], ["C", 0.3333, 0.5, 0.2286], ["C", 0.5, 0.8333, 0.2286], ["C", 0.5, 0.3333, 0.2286], ["C", 0.6667, 0.6667, 0.2286], ["C", 0.8333, 0.0, 0.2286], ["C", 0.6667, 0.1667, 0.2286], ["C", 0.8333, 0.5, 0.2286], ["C", 0.0, 0.8333, 0.2286], ["C", 0.0, 0.3333, 0.2286], ["H", 0.1667, 0.6667, 0.2515], ["H", 0.3333, 0.0, 0.2515], ["H", 0.1667, 0.1667, 0.2515], ["H", 0.3333, 0.5, 0.2515], ["H", 0.5, 0.8333, 0.2515], ["H", 0.5, 0.3333, 0.2515], ["H", 0.6667, 0.6667, 0.2515], ["H", 0.8333, 0.0, 0.2515], ["H", 0.6667, 0.1667, 0.2515], ["H", 0.8333, 0.5, 0.2515], ["H", 0.0, 0.8333, 0.2515], ["H", 0.0, 0.3333, 0.2515], ["Nb", 0.5244, 0.3688, 0.6466], ["O", 0.8228, 0.5056, 0.7608], ["O", 0.5662, 0.2718, 0.9126], ["O", 0.4705, 0.977, 0.6224], ["Nb", 0.8256, 0.9931, 0.6501], ["O", 0.6949, 0.8079, 0.8014], ["O", 0.3559, 0.686, 0.7414], ["O", 0.8453, 0.1976, 0.9651], ["O", 0.8551, 0.328, 0.9212], ["O", 0.4528, 0.3708, 0.8797], ["O", 0.8922, 0.0279, 0.8804], ["Al", 0.874, 0.3877, 0.7775], ["O", 0.1835, 0.3085, 0.87], ["O", 0.9963, 0.4028, 0.8686], ["Al", 0.6303, 0.4447, 0.893], ["O", 0.6009, 0.7686, 0.916], ["Al", 0.3345, 0.0274, 0.6445], ["O", 0.1675, 0.3625, 0.6203], ["Al", 0.3812, 0.3548, 0.7853], ["O", 0.5313, 0.0152, 0.965], ["O", 0.4908, 0.1983, 0.6646], ["O", 0.8043, 0.5743, 0.7098], ["O", 0.4307, 0.0874, 0.8075], ["Al", 0.7121, 0.6536, 0.6947], ["O", 0.0388, 0.0629, 0.7195], ["Al", 0.1704, 0.1851, 0.9442], ["O", 0.4207, 0.9705, 0.763], ["O", 0.1701, 0.4875, 0.6668], ["O", 0.8883, 0.4295, 0.8132], ["O", 0.6689, 0.3264, 0.9664], ["Al", 0.7211, 0.1908, 0.7297], ["O", 0.1648, 0.0125, 0.6627], ["Al", 0.9482, 0.5586, 0.6963], ["O", 0.9732, 0.982, 0.6206], ["Nb", 0.7834, 0.8328, 0.884], ["Al", 0.3104, 0.0953, 0.8336], ["O", 0.1462, 0.3182, 0.9662], ["O", 0.6299, 0.2833, 0.7173], ["O", 0.4059, 0.8034, 0.8099], ["Al", 0.794, 0.8761, 0.7692], ["O", 0.8723, 0.6941, 0.6199], ["O", 0.2008, 0.3315, 0.7138], ["O", 0.2082, 0.2707, 0.7689], ["Al", 0.0513, 0.8563, 0.8454], ["O", 0.1431, 0.7301, 0.7745], ["O", 0.3365, 0.6598, 0.6186], ["Al", 0.4892, 0.8839, 0.6553], ["O", 0.7118, 0.2176, 0.7679], ["O", 0.6735, 0.9961, 0.6661], ["O", 0.8979, 0.3992, 0.6757], ["Al", 0.4969, 0.6355, 0.7486], ["O", 0.3279, 0.7934, 0.9204], ["Al", 0.9893, 0.8411, 0.9469], ["O", 0.3409, 0.6941, 0.9662], ["O", 0.5839, 0.571, 0.7246], ["Nb", 0.5096, 0.8586, 0.9349], ["O", 0.8274, 0.701, 0.9642], ["Nb", 0.9209, 0.5, 0.8503], ["Nb", 0.9913, 0.3496, 0.6492], ["Al", 0.1684, 0.6064, 0.7521], ["O", 0.129, 0.0385, 0.8563], ["O", 0.6568, 0.3656, 0.619], ["O", 0.4625, 0.7081, 0.6662], ["O", 0.5686, 0.0252, 0.7172], ["Nb", 0.6793, 0.2128, 0.9357], ["O", 0.6244, 0.8192, 0.8587], ["Al", 0.5239, 0.1607, 0.7766], ["O", 0.4124, 0.5555, 0.8389], ["O", 0.1788, 0.9164, 0.817], ["O", 0.4552, 0.5427, 0.7803], ["O", 0.4751, 0.4923, 0.6186], ["Al", 0.1054, 0.3813, 0.8928], ["O", 0.6268, 0.8294, 0.7482], ["Al", 0.1888, 0.6544, 0.9433], ["O", 0.032, 0.5075, 0.9655], ["Nb", 0.1909, 0.1735, 0.696], ["O", 0.3943, 0.0944, 0.8653], ["O", 0.8622, 0.7826, 0.8544], ["O", 0.1754, 0.8675, 0.6209], ["O", 0.6381, 0.5362, 0.6655], ["O", 0.3165, 0.1899, 0.9644], ["O", 0.9851, 0.1682, 0.6653], ["Al", 0.3917, 0.1878, 0.8939], ["O", 0.5217, 0.5243, 0.9638], ["Al", 0.6537, 0.6671, 0.9428], ["O", 0.0546, 0.2315, 0.9184], ["O", 0.8958, 0.2347, 0.7238], ["Al", 0.6584, 0.4427, 0.738], ["O", 0.7464, 0.4539, 0.8664], ["O", 0.6491, 0.8207, 0.9653], ["O", 0.8903, 0.794, 0.7574], ["Al", 0.3499, 0.3826, 0.8515], ["O", 0.0606, 0.6317, 0.726], ["Nb", 0.5292, 0.7403, 0.8241], ["O", 0.681, 0.8634, 0.6203], ["O", 0.6174, 0.033, 0.9153], ["Al", 0.0072, 0.3413, 0.9445], ["Al", 0.4908, 0.8816, 0.7426], ["O", 0.0491, 0.4221, 0.764], ["O", 0.1432, 0.5017, 0.9211], ["Al", 0.4763, 0.1121, 0.6991], ["Nb", 0.0057, 0.8287, 0.6482], ["O", 0.9862, 0.4739, 0.6197], ["O", 0.3328, 0.1417, 0.7108], ["O", 0.5137, 0.3204, 0.7662], ["O", 0.3819, 0.9424, 0.6735], ["O", 0.2237, 0.135, 0.9113], ["Nb", 0.3421, 0.5316, 0.6484], ["O", 0.1282, 0.7995, 0.9615], ["O", 0.8528, 0.1726, 0.6212], ["O", 0.9343, 0.8588, 0.9136], ["O", 0.695, 0.6049, 0.9107], ["O", 0.0163, 0.6976, 0.6702], ["Al", 0.0879, 0.122, 0.8848], ["Al", 0.9719, 0.6906, 0.7553], ["O", 0.8332, 0.8294, 0.6717], ["O", 0.3564, 0.1722, 0.6196], ["O", 0.0514, 0.6947, 0.8541], ["O", 0.9061, 0.0669, 0.7683], ["Nb", 0.043, 0.2206, 0.7468], ["Al", 0.3032, 0.8864, 0.7958], ["O", 0.3464, 0.2796, 0.8213], ["O", 0.0288, 0.0105, 0.964], ["O", 0.3462, 0.3594, 0.6638]]}, "structure_after_r2scan": {"lattice_angstrom": [[9.228, 5.328, 0.0], [-9.228, 5.328, 0.0], [0.0, 0.0, 46.817]], "sites_fractional": [["Si", 0.998, 0.4971, 0.5853], ["Si", 0.1676, 0.838, 0.5849], ["Si", 0.9958, 0.9984, 0.5852], ["Si", 0.1672, 0.3384, 0.5857], ["Si", 0.3364, 0.6697, 0.5858], ["Si", 0.3357, 0.1673, 0.5852], ["Si", 0.4977, 0.499, 0.5849], ["Si", 0.666, 0.8375, 0.5854], ["Si", 0.4965, 0.9974, 0.5855], ["Si", 0.6655, 0.337, 0.585], ["Si", 0.838, 0.6696, 0.5851], ["Si", 0.8353, 0.1683, 0.5851], ["C", 0.1666, 0.6679, 0.5735], ["C", 0.3338, 0.0012, 0.5712], ["C", 0.1665, 0.1681, 0.5737], ["C", 0.3338, 0.5025, 0.5718], ["C", 0.4999, 0.8344, 0.5714], ["C", 0.4991, 0.3346, 0.5713], ["C", 0.6674, 0.6682, 0.5735], ["C", 0.8325, 0.0016, 0.5714], ["C", 0.666, 0.1676, 0.5735], ["C", 0.8337, 0.501, 0.572], ["C", 0.0013, 0.8357, 0.5712], ["C", 0.0001, 0.3335, 0.5713], ["Si", 0.1667, 0.6668, 0.5321], ["Si", 0.3334, 0.0001, 0.5314], ["Si", 0.1665, 0.1669, 0.5322], ["Si", 0.3333, 0.5005, 0.5316], ["Si", 0.4998, 0.8334, 0.5315], ["Si", 0.4997, 0.3334, 0.5313], ["Si", 0.6668, 0.6669, 0.5321], ["Si", 0.8331, 0.0003, 0.5315], ["Si", 0.6664, 0.1666, 0.5321], ["Si", 0.8334, 0.5001, 0.5316], ["Si", 0.0003, 0.8338, 0.5313], ["Si", 0.0, 0.333, 0.5314], ["C", 0.1667, 0.5, 0.5182], ["C", 0.3333, 0.8333, 0.5182], ["C", 0.1667, 1.0, 0.5182], ["C", 0.3333, 0.3333, 0.5182], ["C", 0.5, 0.6667, 0.5182], ["C", 0.5, 0.1667, 0.5182], ["C", 0.6667, 0.5, 0.5182], ["C", 0.8333, 0.8333, 0.5182], ["C", 0.6667, 1.0, 0.5182], ["C", 0.8333, 0.3333, 0.5182], ["C", 0.0, 0.6667, 0.5182], ["C", 0.0, 0.1667, 0.5182], ["Si", 0.1667, 0.5, 0.4778], ["Si", 0.3333, 0.8333, 0.4778], ["Si", 0.1667, 1.0, 0.4778], ["Si", 0.3333, 0.3333, 0.4778], ["Si", 0.5, 0.6667, 0.4778], ["Si", 0.5, 0.1667, 0.4778], ["Si", 0.6667, 0.5, 0.4778], ["Si", 0.8333, 0.8333, 0.4778], ["Si", 0.6667, 1.0, 0.4778], ["Si", 0.8333, 0.3333, 0.4778], ["Si", 0.0, 0.6667, 0.4778], ["Si", 0.0, 0.1667, 0.4778], ["C", 0.1667, 0.6667, 0.4643], ["C", 0.3333, 0.0, 0.4643], ["C", 0.1667, 0.1667, 0.4643], ["C", 0.3333, 0.5, 0.4643], ["C", 0.5, 0.8333, 0.4643], ["C", 0.5, 0.3333, 0.4643], ["C", 0.6667, 0.6667, 0.4643], ["C", 0.8333, 0.0, 0.4643], ["C", 0.6667, 0.1667, 0.4643], ["C", 0.8333, 0.5, 0.4643], ["C", 0.0, 0.8333, 0.4643], ["C", 0.0, 0.3333, 0.4643], ["Si", 0.1667, 0.6667, 0.424], ["Si", 0.3333, 0.0, 0.424], ["Si", 0.1667, 0.1667, 0.424], ["Si", 0.3333, 0.5, 0.424], ["Si", 0.5, 0.8333, 0.424], ["Si", 0.5, 0.3333, 0.424], ["Si", 0.6667, 0.6667, 0.424], ["Si", 0.8333, 0.0, 0.424], ["Si", 0.6667, 0.1667, 0.424], ["Si", 0.8333, 0.5, 0.424], ["Si", 0.0, 0.8333, 0.424], ["Si", 0.0, 0.3333, 0.424], ["C", 1.0, 0.5, 0.4107], ["C", 0.1667, 0.8333, 0.4107], ["C", 0.0, 0.0, 0.4107], ["C", 0.1667, 0.3333, 0.4107], ["C", 0.3333, 0.6667, 0.4107], ["C", 0.3333, 0.1667, 0.4107], ["C", 0.5, 0.5, 0.4107], ["C", 0.6667, 0.8333, 0.4107], ["C", 0.5, 1.0, 0.4107], ["C", 0.6667, 0.3333, 0.4107], ["C", 0.8333, 0.6667, 0.4107], ["C", 0.8333, 0.1667, 0.4107], ["Si", 1.0, 0.5, 0.3702], ["Si", 0.1667, 0.8333, 0.3702], ["Si", 0.0, 0.0, 0.3702], ["Si", 0.1667, 0.3333, 0.3702], ["Si", 0.3333, 0.6667, 0.3702], ["Si", 0.3333, 0.1667, 0.3702], ["Si", 0.5, 0.5, 0.3702], ["Si", 0.6667, 0.8333, 0.3702], ["Si", 0.5, 1.0, 0.3702], ["Si", 0.6667, 0.3333, 0.3702], ["Si", 0.8333, 0.6667, 0.3702], ["Si", 0.8333, 0.1667, 0.3702], ["C", 0.1667, 0.6667, 0.3568], ["C", 0.3333, 0.0, 0.3568], ["C", 0.1667, 0.1667, 0.3568], ["C", 0.3333, 0.5, 0.3568], ["C", 0.5, 0.8333, 0.3568], ["C", 0.5, 0.3333, 0.3568], ["C", 0.6667, 0.6667, 0.3568], ["C", 0.8333, 0.0, 0.3568], ["C", 0.6667, 0.1667, 0.3568], ["C", 0.8333, 0.5, 0.3568], ["C", 0.0, 0.8333, 0.3568], ["C", 0.0, 0.3333, 0.3568], ["H", 0.1667, 0.6667, 0.3339], ["H", 0.3333, 0.0, 0.3339], ["H", 0.1667, 0.1667, 0.3339], ["H", 0.3333, 0.5, 0.3339], ["H", 0.5, 0.8333, 0.3339], ["H", 0.5, 0.3333, 0.3339], ["H", 0.6667, 0.6667, 0.3339], ["H", 0.8333, 0.0, 0.3339], ["H", 0.6667, 0.1667, 0.3339], ["H", 0.8333, 0.5, 0.3339], ["H", 0.0, 0.8333, 0.3339], ["H", 0.0, 0.3333, 0.3339], ["Si", 0.0069, 0.4998, 0.999], ["Si", 0.1617, 0.8289, 0.9981], ["Si", 0.0027, 0.9997, 0.0009], ["Si", 0.1644, 0.3283, 0.0013], ["Si", 0.3355, 0.666, 0.001], ["Si", 0.332, 0.1696, 0.9989], ["Si", 0.5022, 0.4992, 0.9988], ["Si", 0.6635, 0.8298, 0.0005], ["Si", 0.5025, 0.9993, 0.0003], ["Si", 0.6656, 0.3303, 0.0008], ["Si", 0.8305, 0.6686, 0.9997], ["Si", 0.8331, 0.1671, 0.001], ["C", 0.1681, 0.6672, 0.0129], ["C", 0.3319, 0.9985, 0.011], ["C", 0.1659, 0.1647, 0.0147], ["C", 0.3334, 0.4974, 0.0127], ["C", 0.4999, 0.8328, 0.0141], ["C", 0.5004, 0.333, 0.0131], ["C", 0.6659, 0.6654, 0.014], ["C", 0.8333, 0.9986, 0.0125], ["C", 0.6665, 0.165, 0.0144], ["C", 0.8366, 0.5016, 0.0112], ["C", 0.9988, 0.8315, 0.0134], ["C", 0.0, 0.3332, 0.0141], ["Si", 0.1666, 0.6669, 0.0535], ["Si", 0.3327, 0.9995, 0.0527], ["Si", 0.1665, 0.1662, 0.0542], ["Si", 0.3336, 0.4992, 0.0535], ["Si", 0.4999, 0.8333, 0.054], ["Si", 0.4996, 0.3332, 0.0534], ["Si", 0.6665, 0.6662, 0.0538], ["Si", 0.8334, 0.9996, 0.0535], ["Si", 0.6663, 0.1661, 0.0541], ["Si", 0.8343, 0.5006, 0.053], ["Si", 0.9998, 0.8329, 0.0537], ["Si", 0.9999, 0.3336, 0.054], ["C", 0.1667, 0.5, 0.0671], ["C", 0.3333, 0.8333, 0.0671], ["C", 0.1667, 1.0, 0.0671], ["C", 0.3333, 0.3333, 0.0671], ["C", 0.5, 0.6667, 0.0671], ["C", 0.5, 0.1667, 0.0671], ["C", 0.6667, 0.5, 0.0671], ["C", 0.8333, 0.8333, 0.0671], ["C", 0.6667, 1.0, 0.0671], ["C", 0.8333, 0.3333, 0.0671], ["C", 0.0, 0.6667, 0.0671], ["C", 0.0, 0.1667, 0.0671], ["Si", 0.1667, 0.5, 0.1076], ["Si", 0.3333, 0.8333, 0.1076], ["Si", 0.1667, 1.0, 0.1076], ["Si", 0.3333, 0.3333, 0.1076], ["Si", 0.5, 0.6667, 0.1076], ["Si", 0.5, 0.1667, 0.1076], ["Si", 0.6667, 0.5, 0.1076], ["Si", 0.8333, 0.8333, 0.1076], ["Si", 0.6667, 1.0, 0.1076], ["Si", 0.8333, 0.3333, 0.1076], ["Si", 0.0, 0.6667, 0.1076], ["Si", 0.0, 0.1667, 0.1076], ["C", 0.1667, 0.6667, 0.121], ["C", 0.3333, 0.0, 0.121], ["C", 0.1667, 0.1667, 0.121], ["C", 0.3333, 0.5, 0.121], ["C", 0.5, 0.8333, 0.121], ["C", 0.5, 0.3333, 0.121], ["C", 0.6667, 0.6667, 0.121], ["C", 0.8333, 0.0, 0.121], ["C", 0.6667, 0.1667, 0.121], ["C", 0.8333, 0.5, 0.121], ["C", 0.0, 0.8333, 0.121], ["C", 0.0, 0.3333, 0.121], ["Si", 0.1667, 0.6667, 0.1614], ["Si", 0.3333, 0.0, 0.1614], ["Si", 0.1667, 0.1667, 0.1614], ["Si", 0.3333, 0.5, 0.1614], ["Si", 0.5, 0.8333, 0.1614], ["Si", 0.5, 0.3333, 0.1614], ["Si", 0.6667, 0.6667, 0.1614], ["Si", 0.8333, 0.0, 0.1614], ["Si", 0.6667, 0.1667, 0.1614], ["Si", 0.8333, 0.5, 0.1614], ["Si", 0.0, 0.8333, 0.1614], ["Si", 0.0, 0.3333, 0.1614], ["C", 1.0, 0.5, 0.1747], ["C", 0.1667, 0.8333, 0.1747], ["C", 0.0, 0.0, 0.1747], ["C", 0.1667, 0.3333, 0.1747], ["C", 0.3333, 0.6667, 0.1747], ["C", 0.3333, 0.1667, 0.1747], ["C", 0.5, 0.5, 0.1747], ["C", 0.6667, 0.8333, 0.1747], ["C", 0.5, 1.0, 0.1747], ["C", 0.6667, 0.3333, 0.1747], ["C", 0.8333, 0.6667, 0.1747], ["C", 0.8333, 0.1667, 0.1747], ["Si", 1.0, 0.5, 0.2151], ["Si", 0.1667, 0.8333, 0.2151], ["Si", 0.0, 0.0, 0.2151], ["Si", 0.1667, 0.3333, 0.2151], ["Si", 0.3333, 0.6667, 0.2151], ["Si", 0.3333, 0.1667, 0.2151], ["Si", 0.5, 0.5, 0.2151], ["Si", 0.6667, 0.8333, 0.2151], ["Si", 0.5, 1.0, 0.2151], ["Si", 0.6667, 0.3333, 0.2151], ["Si", 0.8333, 0.6667, 0.2151], ["Si", 0.8333, 0.1667, 0.2151], ["C", 0.1667, 0.6667, 0.2286], ["C", 0.3333, 0.0, 0.2286], ["C", 0.1667, 0.1667, 0.2286], ["C", 0.3333, 0.5, 0.2286], ["C", 0.5, 0.8333, 0.2286], ["C", 0.5, 0.3333, 0.2286], ["C", 0.6667, 0.6667, 0.2286], ["C", 0.8333, 0.0, 0.2286], ["C", 0.6667, 0.1667, 0.2286], ["C", 0.8333, 0.5, 0.2286], ["C", 0.0, 0.8333, 0.2286], ["C", 0.0, 0.3333, 0.2286], ["H", 0.1667, 0.6667, 0.2515], ["H", 0.3333, 0.0, 0.2515], ["H", 0.1667, 0.1667, 0.2515], ["H", 0.3333, 0.5, 0.2515], ["H", 0.5, 0.8333, 0.2515], ["H", 0.5, 0.3333, 0.2515], ["H", 0.6667, 0.6667, 0.2515], ["H", 0.8333, 0.0, 0.2515], ["H", 0.6667, 0.1667, 0.2515], ["H", 0.8333, 0.5, 0.2515], ["H", 0.0, 0.8333, 0.2515], ["H", 0.0, 0.3333, 0.2515], ["Nb", 0.519, 0.3418, 0.6477], ["O", 0.7853, 0.4168, 0.7597], ["O", 0.547, 0.2364, 0.9156], ["O", 0.4718, 0.9765, 0.6204], ["Nb", 0.8235, 0.9934, 0.6492], ["O", 0.6365, 0.7269, 0.8007], ["O", 0.3248, 0.595, 0.7443], ["O", 0.8373, 0.1819, 0.9661], ["O", 0.8477, 0.3081, 0.9222], ["O", 0.4291, 0.3216, 0.8818], ["O", 0.8608, 0.9646, 0.8779], ["Al", 0.8397, 0.3048, 0.7784], ["O", 0.1452, 0.2122, 0.8723], ["O", 0.9643, 0.3207, 0.869], ["Al", 0.6084, 0.4035, 0.8946], ["O", 0.5984, 0.7441, 0.9171], ["Al", 0.3331, 0.006, 0.6424], ["O", 0.1702, 0.3627, 0.6205], ["Al", 0.3371, 0.2567, 0.7889], ["O", 0.5259, 0.0002, 0.9651], ["O", 0.4752, 0.1696, 0.6665], ["O", 0.8427, 0.594, 0.7148], ["O", 0.396, 0.9885, 0.8115], ["Al", 0.6769, 0.5602, 0.7053], ["O", 0.0191, 0.9871, 0.7214], ["Al", 0.1602, 0.1608, 0.9455], ["O", 0.3925, 0.8731, 0.766], ["O", 0.166, 0.4758, 0.668], ["O", 0.8389, 0.3407, 0.8141], ["O", 0.6659, 0.3141, 0.9664], ["Al", 0.6899, 0.1076, 0.7303], ["O", 0.1686, 0.0008, 0.6625], ["Al", 0.956, 0.5488, 0.6946], ["O", 0.9705, 0.9773, 0.6199], ["Nb", 0.7458, 0.772, 0.8817], ["Al", 0.2789, 0.006, 0.8378], ["O", 0.1422, 0.3038, 0.9665], ["O", 0.607, 0.2091, 0.7181], ["O", 0.3456, 0.7011, 0.8133], ["Al", 0.7576, 0.7932, 0.7715], ["O", 0.8657, 0.683, 0.6198], ["O", 0.1797, 0.2598, 0.717], ["O", 0.1683, 0.1793, 0.7717], ["Al", 0.0116, 0.7698, 0.8459], ["O", 0.1028, 0.6437, 0.7752], ["O", 0.3558, 0.6765, 0.621], ["Al", 0.4858, 0.8463, 0.6475], ["O", 0.6764, 0.1324, 0.7688], ["O", 0.6605, 0.9758, 0.6651], ["O", 0.8852, 0.3861, 0.6747], ["Al", 0.4616, 0.5426, 0.7527], ["O", 0.3261, 0.7572, 0.9191], ["Al", 0.9923, 0.8339, 0.9467], ["O", 0.3418, 0.6742, 0.9658], ["O", 0.551, 0.4592, 0.7319], ["Nb", 0.5087, 0.8392, 0.9354], ["O", 0.8261, 0.6933, 0.9638], ["Nb", 0.8818, 0.4128, 0.8512], ["Nb", 0.9884, 0.3445, 0.6488], ["Al", 0.1348, 0.5236, 0.7534], ["O", 0.1022, 0.9435, 0.8607], ["O", 0.6541, 0.3501, 0.6198], ["O", 0.4657, 0.6801, 0.6671], ["O", 0.5337, 0.9441, 0.7184], ["Nb", 0.6734, 0.1909, 0.9374], ["O", 0.5788, 0.7348, 0.8588], ["Al", 0.4891, 0.0569, 0.7805], ["O", 0.3581, 0.4634, 0.8402], ["O", 0.1424, 0.8339, 0.8185], ["O", 0.4178, 0.4467, 0.7841], ["O", 0.4796, 0.4809, 0.6202], ["Al", 0.0789, 0.3041, 0.8928], ["O", 0.5954, 0.7327, 0.7461], ["Al", 0.1985, 0.6047, 0.9397], ["O", 0.0393, 0.4944, 0.9638], ["Nb", 0.1773, 0.103, 0.6999], ["O", 0.3776, 0.0441, 0.8693], ["O", 0.8262, 0.7089, 0.8544], ["O", 0.1731, 0.8618, 0.6201], ["O", 0.6419, 0.4951, 0.6714], ["O", 0.3145, 0.1829, 0.9652], ["O", 0.9755, 0.1663, 0.6654], ["Al", 0.3731, 0.1412, 0.8972], ["O", 0.5199, 0.5128, 0.9645], ["Al", 0.6535, 0.6486, 0.9433], ["O", 0.027, 0.1807, 0.9221], ["O", 0.8641, 0.1501, 0.7245], ["Al", 0.6026, 0.3254, 0.7456], ["O", 0.7187, 0.3888, 0.8693], ["O", 0.6463, 0.8119, 0.9656], ["O", 0.8565, 0.7099, 0.7656], ["Al", 0.3089, 0.2942, 0.8535], ["O", 0.0449, 0.5575, 0.7258], ["Nb", 0.4746, 0.6456, 0.8249], ["O", 0.6628, 0.8569, 0.6202], ["O", 0.6156, 0.0119, 0.9159], ["Al", 0.9973, 0.3116, 0.9445], ["Al", 0.4592, 0.792, 0.742], ["O", 0.0143, 0.3387, 0.7654], ["O", 0.1386, 0.4506, 0.9182], ["Al", 0.4569, 0.0442, 0.6974], ["Nb", 0.997, 0.8171, 0.6476], ["O", 0.9875, 0.4735, 0.6199], ["O", 0.3154, 0.0643, 0.7142], ["O", 0.4679, 0.213, 0.7712], ["O", 0.377, 0.9051, 0.669], ["O", 0.2059, 0.0843, 0.9151], ["Nb", 0.3377, 0.5093, 0.6497], ["O", 0.1279, 0.8055, 0.9632], ["O", 0.8511, 0.1708, 0.6206], ["O", 0.9408, 0.8464, 0.9123], ["O", 0.6836, 0.574, 0.9103], ["O", 0.0206, 0.6919, 0.6699], ["Al", 0.0501, 0.0186, 0.8892], ["Al", 0.9294, 0.6082, 0.7527], ["O", 0.8579, 0.8504, 0.6677], ["O", 0.3563, 0.1644, 0.62], ["O", 0.0113, 0.6068, 0.8535], ["O", 0.8662, 0.984, 0.7687], ["Nb", 0.0091, 0.1388, 0.7481], ["Al", 0.2567, 0.7925, 0.7972], ["O", 0.3091, 0.1873, 0.8244], ["O", 0.0205, 0.997, 0.9652], ["O", 0.3527, 0.3524, 0.6657]]}, "definitions": "The barrier for holes is the channel's valence edge less the insulator's, and that for electrons is the insulator's conduction edge less the channel's. By our own rule, the glass's valence edge passes over one filled level for every 20 anions, which in oxides usually puts it 0.2 to 0.7 eV under the highest, and with nitrogen can put it further. Its conduction edge passes over up to as many empty levels that are spread over fewer than ten atoms.", "run_times": ["r²SCAN and HSE06 on the channel's crystal (8 atoms): 8 s on 16 vCPUs (Intel Xeon).", "melt, quench and vibrations of the glass with PET-MAD, 6 runs (112 atoms): 2,189 to 4,916 s each on 4 vCPUs (AMD EPYC).", "r²SCAN relaxation of the glass in the DFT code, 6 runs (112 atoms): 214 to 673 s each on 16 vCPUs (AMD EPYC, Intel Xeon).", "levels of the glass in the DFT code, once with HSE06 and twice with dielectric-dependent PBE0, 6 runs (112 atoms): 176 to 560 s each on 16 vCPUs (AMD EPYC, Intel Xeon).", "melt and quench of the insulator on the channel with PET-MAD, 10 runs (292 atoms): 1,236 to 1,705 s each on 16 vCPUs (AMD EPYC, Intel Xeon).", "r²SCAN relaxation of the stack in the DFT code, 10 runs (388 atoms): 157 to 416 s each on 16 vCPUs (AMD EPYC, Intel Xeon)."]}